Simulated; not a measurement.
{"formula": "PdSe", "space_group": "P4_2/mbc", "property": "point defect", "of": {"defect": "Pd vacancy", "site": ["Pd", "8h", 0.2314, 0.3578, 0]}, "method": {"name": "HSE06 supercell at one k-point, with the atoms held where r²SCAN left them after a search in PBEsol, and corrected for its size", "program": "VASP 6.6.1, with our DFT code for the band gap and the permittivities, and pydefect 0.10.1 for the correction", "known_error": "This sort of defect wasn't checked systematically, but donors' levels deeper than 0.1 eV were 0.3 eV from measured ones on average, and anion vacancies' 0.5 eV."}, "notes": ["Charges from +2 to −2 were calculated, in a supercell of 96 atoms whose images lie 13.7 Å apart. There, at one mean-value k-point, away from Γ, VASP relaxed 36 defect structures with PBEsol, and then, with r²SCAN, the best at each charge that the defect held. A relaxation stops, often at its first step in the second functional, once it is predicted to gain under 4 meV more in the first or 8 meV in the second, and that gain is counted. One that runs out of steps may have up to 50 meV left. The size correction (after Kumagai and Oba) uses a static permittivity of 20 to 21 by axis, from our DFT code's perturbation theory with r²SCAN. That functional gives this crystal a direct gap of only 0.50 eV, so the permittivity is a rough one, from a coarse k-mesh that avoids the points of high symmetry. Of three sites it is on the one that is lowest at a charge of −2, by 0.00 and 0.02 eV in PBEsol. Its other charges were started only there, and on another site its levels may differ.", "Each charge's spin was chosen at a k-point that splits degenerate levels, and in PBEsol unless another came close there, so a higher one may be the true one."], "caution": "Some of these results are doubtful; see the notes after them.", "values": {"host_band_gap_eV": 0.92, "stable_charges": [0, -1, -2], "further_charges_may_be_stable": true, "transition_levels": [{"charges": "0/-1", "above_valence_band_eV": null, "below_conduction_band_eV": null}, {"charges": "-1/-2", "above_valence_band_eV": 0.72, "below_conduction_band_eV": 0.2}]}, "structure": {"cell": {"a": 11.688, "c": 7.057}, "sites": [["Pd", "8g", 0.1128, 0.6128, 0.25], ["Pd", "8h", 0.0448, 0.1303, 0], ["Pd", "8h", 0.2314, 0.3578, 0], ["Se", "8g", 0.4036, 0.9036, 0.25], ["Se", "16i", 0.1103, 0.823, 0.2245]], "relaxed_in": "r²SCAN", "starting_structure": "a measured one from the Crystallography Open Database"}, "ground_state": {"method": "r²SCAN", "program": "our DFT code", "energy_above_hull_meV_per_atom": 0, "magnetic_order": "none"}, "notes_on_the_results": {"notes": ["VASP then ran HSE06 on five of the defect's structures and on the perfect cell, with the atoms held. Those are the states that were stable in r²SCAN or might become so, and the hybrid hasn't tested any other charge. The valence-band top is the perfect cell's highest level, moved by r²SCAN's step from its k-point to the true top, and the gap of 0.9 eV is HSE06's by our DFT code.", "A carrier that is widely spread in r²SCAN isn't shown to be localised in the hybrid. In so small a cell its exchange with itself and the size correction then make its level too deep, so that isn't settled. In our tests such acceptors came out 0.15 to 0.35 eV deeper than measured.", "A charge of +1 or +2 isn't counted, since its last carriers may belong to the host, and stay near the defect only in so small a cell. But it may be a real state of the defect.", "As the Fermi level rises through the gap, the defect's charge seems to go from +2 to +1, then 0, then −1, then −2. (+2/+1) isn't settled, and came out 0.05 eV above the valence-band top and 0.87 eV below the conduction-band bottom. (+1/0) isn't settled, and came out 0.28 eV above the valence-band top and 0.64 eV below the conduction-band bottom. (0/−1) isn't settled, and came out 0.43 eV above the valence-band top and 0.49 eV below the conduction-band bottom. (−1/−2) lies 0.72 eV above the valence-band top and 0.20 eV below the conduction-band bottom.", "Counting from the valence-band top, the study from r²SCAN's energies, in the same gap, has (+1/−1) unsettled at 0.27 eV. Not all of that study's levels are settled.", "At a charge of −2, its 4 nearest Se (at first 2.43 to 2.47 Å away) move about 0.1 Å inwards. At a charge of −1, with one unpaired electron and 57% of the atoms' spin on four Se, its 4 nearest Se (at first 2.43 to 2.47 Å away) move about 0.1 Å inwards. At a charge of 0, its 4 nearest Se (at first 2.43 to 2.47 Å away) move about 0.1 Å inwards. At a charge of +1, with three unpaired electrons and 54% of the atoms' spin on four Se, its 4 nearest Se (at first 2.43 to 2.47 Å away) move by up to 0.2 Å outwards and 0.1 Å inwards. At a charge of +2, with two unpaired electrons and 55% of the atoms' spin on two Se, its 4 nearest Se (at first 2.43 to 2.47 Å away) move by up to 0.3 Å outwards and 0.2 Å inwards.", "At a charge of 0 or above, the vacancy's holes can bond the anions around it in many ways. So further starting structures brought those anions together, or moved one towards the empty site. The most promising new structures, if any, were also relaxed in r²SCAN, and count where it finds them clearly lower. A still lower one isn't ruled out. This method has missed carriers that trap themselves on low-spin Co in its oxides, so it may miss one on Pd here, and a level near a band edge may in truth be deeper. That near the valence-band top, and at so high a charge, (+2/+1) may not lie in the gap at all, given the error of the correction for the cell's size. That near the conduction-band bottom, and at so high a charge, (−1/−2) may not lie in the gap at all, given the error of the correction for the cell's size. Not every starting structure settled in the search for a distortion that traps a hole at a charge of −2, so a lower state at a charge of −1 may have been missed.", "Another form of this crystal is 1 meV per atom lower, so this one may be unstable to a distortion that this supercell can't hold.", "The remaining notes are on the crystal's structure and ground state.", "In r²SCAN, a gap as narrow as this crystal's is often half the real one, or less."]}, "run_times": {"this_property": ["Our DFT code, r²SCAN single point (48 atoms, 12 k-points): 3.4 min on 4 vCPUs (AMD EPYC 7R43).", "Our DFT code, HSE06 single point with band energies (48 atoms, 4 k-points, bands at 6 k-points): 9.0 min on 32 vCPUs (AMD EPYC).", "Our DFT code, HSE06 single point (48 atoms, 4 k-points): 3.1 min on 32 vCPUs (AMD EPYC).", "Our DFT code, r²SCAN single point with band energies (48 atoms, 36 k-points, bands at 4 k-points): 2.7 min on 4 vCPUs (Intel Xeon Platinum 8259CL).", "Our DFT code, r²SCAN DFPT permittivity and Born charges with their ground state (48 atoms, 8 k-points): 33 min on 16 vCPUs (AMD EPYC).", "Our DFT code, r²SCAN DFPT Γ-point phonons with their ground state (48 atoms, 8 k-points): 13 min on one H100 GPU.", "pydefect, finite-size charge corrections, 38 runs: 2 to 3 s each on 4 vCPUs, summing to 79 s.", "Its runs, timed or not, include those on the perfect crystal, and the semilocal search for the defect's structures."]}}